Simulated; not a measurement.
{"formula": "LaAuZnGa2", "space_group": "I-4m2", "property": "plasma frequency and Fermi velocity", "method": {"name": "r²SCAN", "program": "The DFT code and BoltzTraP2 26.3.1", "known_error": "In our tests on 28 metals, its plasma frequencies missed the measured ones by 13% in the median and were mostly too high, most of all in the magnets Fe and FeSn, at 1.7 and 2.6 times the measured."}, "notes": ["BoltzTraP2 interpolated the bands from 180 irreducible k-points. The sums over the Fermi surface are at 300 K, without spin–orbit coupling. The plasma frequency is Drude's, unscreened. All electrons are taken to have one mean free path λ, which isn't calculated. Correlations that make electrons heavier are left out."], "values": {"plasma_frequency_eV": 5.54, "rms_fermi_velocity_1e5_m_per_s": 8.33, "resistivity_times_mean_free_path_1e-16_ohm_m2": 13.9, "lowest_plasma_frequency_eV": 5.25, "highest_plasma_frequency_eV": 6.07, "resistivity_times_mean_free_path_along_best_axis_1e-16_ohm_m2": 11.5, "resistivity_times_mean_free_path_along_worst_axis_1e-16_ohm_m2": 15.5}, "structure": {"cell": {"a": 4.369, "c": 10.559}, "sites": [["La", "2a", 0, 0, 0], ["Au", "2c", 0, 0.5, 0.25], ["Zn", "2d", 0, 0.5, 0.75], ["Ga", "4e", 0, 0, 0.3822]], "relaxed_in": "r²SCAN", "starting_structure": "a calculated one from the Alexandria database"}, "ground_state": {"method": "r²SCAN", "program": "dft", "energy_above_hull_meV_per_atom": 10, "magnetic_order": "none"}, "notes_on_the_results": {"notes": ["The plasma frequency is 5.25 eV in the ab plane and 6.07 along c, with a root mean square of 5.54. On their own k-mesh, these sums have 0.34 states per eV and atom at the Fermi level.", "The resistivity times λ is 15.5 × 10⁻¹⁶ Ω m² in the ab plane and 11.5 along c, with a harmonic mean of 13.9."]}, "run_times": {"this_property": ["r²SCAN single point with band energies, 3 runs (5 atoms, 512 k-points): from 15 s (bands at 89 k-points) to 36 s (bands at 320 k-points) on 4 vCPUs (AMD EPYC), summing to 73 s.", "BoltzTraP2, band interpolation and Boltzmann transport, 2 runs (5 atoms, 3 bands): 8 s (89 irreducible k-points) and 9 s (180 irreducible k-points) on 4 vCPUs (AMD EPYC).", "Together these used 6.0 vCPU-minutes."]}}